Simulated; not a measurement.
{"formula": "AlGe", "space_group": "P-1", "property": "Bader charges", "method": {"name": "r²SCAN, with Bader's analysis of the density", "program": "our DFT code", "known_error": "In our tests on over 100 crystals, our DFT code's and VASP's mean charges of an element differed by 0.01 e in the median, and by about 0.3 e at most, in perchlorates, where our DFT code's match a calculation with all the electrons."}, "notes": ["A Bader charge is not an oxidation state: in a salt it's usually smaller, and in an alloy it also counts how the atoms share the space.", "Our own script averages the atoms' charges, and gives any maximum of the density on a bond between two like atoms of a non-metal or metalloid to those atoms.", "Electrons between the atoms, as in an electride, count as an atom's unless the density has a maximum there."], "caution": "The crystal's structure or ground state is in some doubt; see the notes after the results.", "structure": {"cell": {"a": 4.242, "b": 4.25, "c": 5.83, "alpha": 69.37, "beta": 72.01, "gamma": 60.81}, "sites": [["Al", "2i", 0.2377, 0.1179, 0.3067], ["Ge", "2i", 0.0796, 0.1924, 0.7865]], "relaxed_in": "r²SCAN", "starting_structure": "a calculated one from the Alexandria database"}, "values": {"mean_charges_e": {"Al": 1.71, "Ge": -1.71}, "mean_basin_volumes_Å3": {"Al": 9.8, "Ge": 32.5}}, "ground_state": {"method": "r²SCAN", "program": "our DFT code", "energy_above_hull_meV_per_atom": 51, "magnetic_order": "none"}, "notes_on_the_results": {"notes": ["The remaining notes are on the crystal's structure and ground state.", "The ground state's bands, in r²SCAN, touch or overlap only slightly, and that functional can close a real gap."]}, "run_times": {"this_property": ["Our DFT code, r²SCAN single point with Bader charges (4 atoms, 2,560 k-points): 11 s on 16 vCPUs (AMD EPYC)."]}}